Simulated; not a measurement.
{"material": "amorphous SiO₂/largely crystalline HfO₂ with an oxide layer of 75% P and 25% Li", "family": "dipole layers between amorphous silica and largely crystalline hafnia", "design": {"dopant": "Li", "codopant": "P", "share": 75}, "added_cations_1e14_per_cm2": {"Li": 1.81, "P": 5.44}, "method": "Learned potentials made this structure. NEP89 quenched the two films, and PET-MAD relaxed them, and then, with every mass set to 25 u, melted the middle of the stack at 5000 K, held it at 3200 K for 4.5 ps, cooled it to 1400 K in 9 ps and then to 100 K, and relaxed it. r²SCAN at 500 eV (PAW, Γ point, dipole correction) then relaxed it for up to 12 steps, towards 0.12 eV/Å. Atoms tagged 0 stayed where the potentials put them, and those tagged 2 moved as one body. The undoped stacks' and crystalline oxides' values were calculated beforehand in the DFT code, with the same PAW files. A threshold shift is the vacuum step of a blank, which is the same stack with a layer of HfO₂, less this stack's. In trials with P alone, no chain of bonds joined the silica to the hafnia in 3 of 16 cells. The shift of such a cell is that of two separate faces with the oxide between them, and not of a bonded gate stack.", "check_against_measurements": "This method missed its check: for six elements, differences between mean shifts were 0.32 V off, where 0.25 was allowed and predicting no change gives 0.44. That supports a large change's direction, and not its size. The other quantities are unchecked. No measured shift was compared for Li. No measured shift was compared for P.", "limits": "There is no silicon channel, gate metal or fixed charge, and the layer was put at the interface by hand. The potentials have no explicit long-range electrostatics. PET-MAD's energies favour large dipoles more than r²SCAN's do, so it probably exaggerates differences between layers. The slab's free faces can set its gap. The melt's height is fixed by an assumed volume for each oxide, which the added thickness mostly repeats.", "note": "This is one small glass. Its step scatters from glass to glass by 0.6 to 1.2 V, depending on the layer, so only the mean of many is a prediction. A state's shares are as the DFT code divides it among the atoms, and another division would give other shares.", "zero_of_the_shifts": "The blank only adds HfO₂ to HfO₂, which should shift nothing, yet its vacuum step lies 0.26 ± 0.05 V from that of the stack with no layer, for an unknown cause. So the zero of these shifts is unsure by about that much, and those from the blank were mostly more negative than the measured ones.", "threshold_shift_of_all_cells_V": {"mean": -0.681, "standard_error": 0.123, "cells": 127, "mean_from_the_stack_with_no_layer": -0.417}, "r2SCAN": {"vacuum_step_hafnia_less_silica_eV": -0.178, "slab_gap_eV": 4.188, "highest_filled_state_shares": {"O": 0.95, "Si": 0.0, "Hf": 0.05, "P": 0.0, "Li": 0.0}, "lowest_empty_state_shares": {"O": 0.69, "Si": 0.28, "Hf": 0.0, "P": 0.0, "Li": 0.02}, "threshold_shift_V": -1.647, "largest_force_left_eV_per_angstrom": 0.071, "dopants": {"Li": {"effective_coordination_number": 2.79, "oxygen_bond_angstrom": 1.964, "share_of_its_oxygens_on_Si": 0.43, "share_of_its_oxygens_on_Hf": 0.14}, "P": {"effective_coordination_number": 3.95, "oxygen_bond_angstrom": 1.54, "share_of_its_oxygens_on_Si": 0.04, "share_of_its_oxygens_on_Hf": 0.83}}, "Si_O_Si_bridges": 47, "oxygens_on_one_Si": 2, "O_O_bonds": 0}, "structure_from_the_learned_potentials": {"cell_angstrom": [10.5, 10.5, 30.0], "elements": "O Si O O O O O O Si Si O O O Si O O O Si O O Si O O O Si Si O Si Si Si Si O O O O O O Si Si O Si O Si O O O O O Si Si O O O Si O O O Si O O Si O Si O O Si Si O O O O O Hf O O O Hf O O O O O O O O O Hf O Hf O O O O O O O Hf O O O O O Hf O Hf O O O Hf O Hf Hf Hf O O O Hf O Hf Hf O O O Hf Hf O Hf O Hf O O Hf O O O Hf O Hf Hf Hf O Hf O O O P O O O Li O O O Li O P P P O P O O O P O O O O", "tags": "110000110001111101010001101100011000100010010101110001001001010101101000212111222211222212122122111221111212222212121111211221222122111112122111111111111111111111111111", "positions_angstrom": [[10.376, 4.179, 12.166], [0.749, 1.182, 9.553], [7.84, 9.416, 5.89], [8.157, 5.403, 7.68], [1.144, 0.239, 6.137], [3.814, 4.537, 5.878], [6.763, 8.849, 10.436], [6.694, 1.001, 9.973], [5.002, 1.686, 6.413], [2.759, 5.348, 6.84], [5.724, 2.92, 5.667], [1.107, 3.965, 15.457], [4.546, 10.234, 10.379], [4.572, 0.234, 11.992], [7.543, 4.802, 11.752], [6.241, 7.073, 12.321], [7.448, 3.324, 9.188], [9.145, 5.076, 11.547], [1.737, 1.59, 8.259], [3.111, 10.364, 12.535], [8.158, 5.497, 6.052], [0.932, 2.723, 5.939], [3.029, 6.828, 6.259], [9.362, 5.042, 9.952], [9.605, 8.121, 11.906], [9.995, 9.21, 8.943], [9.804, 8.545, 10.371], [1.109, 3.219, 11.653], [6.322, 9.556, 6.456], [4.019, 7.942, 6.874], [8.679, 4.283, 8.73], [5.51, 5.808, 10.146], [9.383, 6.558, 12.075], [1.177, 5.092, 6.739], [6.14, 9.698, 8.074], [0.122, 8.522, 5.894], [1.323, 2.06, 12.739], [4.744, 5.787, 8.736], [5.435, 4.437, 6.121], [9.903, 0.354, 8.992], [6.097, 5.578, 11.66], [5.652, 0.36, 5.796], [0.051, 3.935, 6.517], [5.033, 4.539, 12.34], [9.838, 3.474, 7.912], [4.964, 3.136, 10.119], [8.956, 8.503, 7.93], [1.299, 0.239, 10.861], [1.589, 0.476, 12.599], [6.148, 2.39, 9.305], [4.578, 7.365, 8.311], [5.369, 8.294, 6.043], [9.338, 4.465, 5.563], [6.729, 8.61, 12.052], [8.583, 6.984, 5.652], [2.973, 9.179, 6.784], [0.491, 2.603, 10.275], [1.333, 9.26, 6.741], [5.412, 1.902, 7.958], [2.68, 3.697, 11.432], [9.041, 8.372, 6.308], [5.75, 9.797, 12.645], [1.845, 1.586, 6.64], [8.278, 8.825, 12.539], [5.596, 4.886, 7.684], [4.269, 3.307, 11.585], [6.04, 10.047, 9.636], [3.397, 1.702, 6.23], [0.527, 8.413, 12.615], [3.217, 5.222, 8.423], [0.969, 8.95, 8.298], [6.674, 5.241, 5.423], [6.462, 7.675, 24.151], [8.256, 1.55, 16.799], [10.418, 5.936, 24.524], [0.96, 9.756, 19.93], [10.151, 0.746, 20.451], [6.431, 1.783, 19.411], [2.36, 9.432, 24.572], [5.165, 9.424, 24.521], [2.678, 4.177, 22.748], [10.459, 4.188, 22.561], [0.878, 2.364, 20.125], [0.102, 7.127, 18.367], [2.36, 5.927, 24.566], [7.934, 0.678, 22.76], [6.46, 0.675, 24.148], [7.606, 9.429, 24.577], [9.933, 4.092, 20.305], [10.465, 0.679, 22.564], [6.419, 9.549, 20.441], [10.41, 2.44, 24.515], [2.684, 0.677, 22.756], [1.139, 4.827, 19.511], [5.215, 7.669, 22.563], [7.937, 7.682, 22.767], [1.47, 9.436, 15.71], [3.65, 4.134, 15.267], [9.363, 5.431, 16.724], [5.208, 4.174, 22.555], [2.354, 2.431, 24.566], [10.434, 7.743, 15.685], [5.189, 0.634, 20.403], [9.333, 6.031, 20.935], [2.598, 3.206, 19.514], [10.467, 7.693, 22.572], [3.811, 4.897, 20.045], [7.931, 4.183, 22.754], [3.798, 5.926, 23.038], [7.601, 2.429, 24.566], [9.049, 5.932, 23.051], [1.211, 4.181, 24.144], [2.038, 6.318, 18.288], [5.214, 0.671, 22.56], [0.996, 10.438, 13.977], [5.163, 5.92, 24.516], [2.701, 9.147, 19.33], [8.354, 9.5, 16.902], [10.366, 7.762, 20.297], [7.11, 7.846, 20.674], [5.159, 2.427, 24.513], [2.75, 1.783, 18.085], [9.155, 9.302, 20.998], [1.216, 7.682, 24.154], [1.211, 0.681, 24.149], [1.981, 7.402, 20.05], [3.8, 9.428, 23.043], [7.606, 5.925, 24.575], [9.044, 2.432, 23.041], [3.809, 9.593, 20.917], [10.416, 9.44, 24.535], [3.795, 2.428, 23.037], [8.614, 3.85, 18.872], [9.042, 2.363, 21.008], [5.706, 4.484, 18.422], [7.136, 2.927, 18.028], [4.998, 1.833, 16.86], [6.456, 4.176, 24.143], [0.212, 5.805, 15.006], [9.053, 9.432, 23.055], [2.685, 7.68, 22.759], [8.96, 7.588, 17.211], [3.792, 2.184, 20.791], [2.218, 8.44, 17.479], [7.41, 6.659, 16.14], [4.924, 5.553, 19.184], [9.267, 0.485, 18.715], [2.384, 8.226, 14.297], [8.347, 7.716, 19.15], [2.746, 9.097, 10.655], [10.493, 0.149, 16.567], [4.652, 1.847, 12.26], [4.276, 10.466, 18.472], [5.227, 3.333, 15.619], [5.877, 6.377, 20.084], [1.864, 7.587, 13.007], [3.829, 0.979, 17.317], [2.444, 4.472, 16.05], [2.754, 7.616, 11.813], [9.091, 0.328, 17.19], [8.748, 5.251, 14.437], [2.027, 6.026, 16.154], [7.169, 4.095, 16.113], [8.062, 5.291, 15.827], [2.625, 4.281, 17.594], [4.151, 6.561, 18.293], [3.102, 0.204, 16.207], [1.326, 6.188, 13.38]]}, "structure_after_r2SCAN": {"cell_angstrom": [10.5, 10.5, 30.0], "elements": "O Si O O O O O O Si Si O O O Si O O O Si O O Si O O O Si Si O Si Si Si Si O O O O O O Si Si O Si O Si O O O O O Si Si O O O Si O O O Si O O Si O Si O O Si Si O O O O O Hf O O O Hf O O O O O O O O O Hf O Hf O O O O O O O Hf O O O O O Hf O Hf O O O Hf O Hf Hf Hf O O O Hf O Hf Hf O O O Hf Hf O Hf O Hf O O Hf O O O Hf O Hf Hf Hf O Hf O O O P O O O Li O O O Li O P P P O P O O O P O O O O", "tags": "110000110001111101010001101100011000100010010101110001001001010101101000212111222211222212122122111221111212222212121111211221222122111112122111111111111111111111111111", "positions_angstrom": [[10.395, 4.134, 12.184], [0.748, 1.178, 9.532], [7.84, 9.416, 5.89], [8.157, 5.403, 7.68], [1.144, 0.239, 6.137], [3.814, 4.537, 5.878], [6.799, 8.846, 10.437], [6.746, 0.993, 9.949], [5.002, 1.686, 6.413], [2.759, 5.348, 6.84], [5.724, 2.92, 5.667], [1.088, 3.654, 14.88], [4.589, 10.251, 10.367], [4.602, 0.212, 11.994], [7.494, 4.783, 11.652], [6.261, 7.061, 12.31], [7.448, 3.324, 9.188], [9.105, 5.011, 11.575], [1.737, 1.59, 8.259], [3.127, 10.336, 12.474], [8.158, 5.497, 6.052], [0.932, 2.723, 5.939], [3.029, 6.828, 6.259], [9.371, 5.002, 9.976], [9.643, 8.052, 11.867], [9.995, 9.21, 8.943], [9.712, 8.499, 10.328], [1.131, 3.16, 11.646], [6.322, 9.556, 6.456], [4.019, 7.942, 6.874], [8.679, 4.283, 8.73], [5.487, 5.808, 10.142], [9.42, 6.484, 12.129], [1.177, 5.092, 6.739], [6.14, 9.698, 8.074], [0.122, 8.522, 5.894], [1.316, 1.958, 12.679], [4.744, 5.787, 8.736], [5.435, 4.437, 6.121], [9.903, 0.354, 8.992], [6.069, 5.578, 11.647], [5.652, 0.36, 5.796], [0.051, 3.935, 6.517], [5.019, 4.536, 12.337], [9.838, 3.474, 7.912], [4.984, 3.106, 10.137], [8.956, 8.503, 7.93], [1.34, 0.197, 10.762], [1.585, 0.385, 12.494], [6.161, 2.376, 9.305], [4.578, 7.365, 8.311], [5.369, 8.294, 6.043], [9.338, 4.465, 5.563], [6.773, 8.592, 12.054], [8.583, 6.984, 5.652], [2.973, 9.179, 6.784], [0.479, 2.586, 10.268], [1.333, 9.26, 6.741], [5.412, 1.902, 7.958], [2.695, 3.624, 11.415], [9.041, 8.372, 6.308], [5.786, 9.778, 12.639], [1.845, 1.586, 6.64], [8.333, 8.764, 12.536], [5.596, 4.886, 7.684], [4.286, 3.275, 11.603], [6.078, 10.042, 9.64], [3.397, 1.702, 6.23], [0.676, 8.251, 12.32], [3.217, 5.222, 8.423], [0.969, 8.95, 8.298], [6.674, 5.241, 5.423], [6.402, 7.205, 23.703], [8.21, 1.114, 16.381], [10.358, 5.466, 24.076], [0.897, 9.331, 19.478], [10.081, 0.3, 20.01], [6.378, 1.392, 19.017], [2.3, 8.962, 24.123], [5.105, 8.954, 24.072], [2.618, 3.707, 22.299], [10.399, 3.718, 22.113], [0.804, 1.909, 19.627], [0.074, 6.714, 17.902], [2.3, 5.456, 24.117], [7.874, 0.208, 22.312], [6.4, 0.205, 23.699], [7.546, 8.959, 24.129], [9.872, 3.64, 19.856], [10.405, 0.209, 22.116], [6.366, 9.09, 19.982], [10.35, 1.97, 24.067], [2.624, 0.207, 22.308], [1.096, 4.418, 19.127], [5.155, 7.199, 22.114], [7.877, 7.212, 22.318], [1.452, 9.091, 15.403], [3.622, 3.78, 14.859], [9.406, 5.027, 16.231], [5.148, 3.704, 22.106], [2.294, 1.961, 24.118], [10.418, 7.38, 15.188], [5.16, 0.195, 19.98], [9.261, 5.586, 20.472], [2.539, 2.784, 19.093], [10.407, 7.223, 22.123], [3.777, 4.473, 19.559], [7.871, 3.713, 22.306], [3.738, 5.456, 22.59], [7.541, 1.958, 24.118], [8.989, 5.462, 22.602], [1.15, 3.711, 23.696], [1.978, 5.884, 17.852], [5.154, 0.201, 22.111], [0.889, 10.224, 13.748], [5.103, 5.45, 24.068], [2.65, 8.735, 18.915], [8.316, 9.069, 16.415], [10.323, 7.302, 19.858], [7.095, 7.401, 20.206], [5.099, 1.957, 24.065], [2.8, 1.436, 17.641], [9.088, 8.807, 20.55], [1.156, 7.212, 23.706], [1.151, 0.211, 23.701], [1.939, 6.981, 19.604], [3.74, 8.958, 22.595], [7.546, 5.455, 24.127], [8.984, 1.962, 22.593], [3.763, 9.152, 20.48], [10.356, 8.97, 24.087], [3.735, 1.958, 22.588], [8.566, 3.415, 18.408], [8.986, 1.916, 20.56], [5.639, 4.058, 17.904], [7.078, 2.483, 17.594], [5.05, 1.42, 16.44], [6.396, 3.706, 23.694], [0.204, 5.483, 14.423], [8.993, 8.962, 22.607], [2.625, 7.21, 22.311], [8.94, 7.164, 16.747], [3.716, 1.731, 20.347], [2.185, 8.059, 17.059], [7.398, 6.201, 15.712], [4.884, 5.132, 18.689], [9.069, -0.006, 18.346], [2.51, 8.039, 13.986], [8.3, 7.284, 18.654], [2.83, 9.135, 10.489], [10.465, -0.256, 16.31], [4.695, 1.823, 12.28], [4.258, 10.066, 18.051], [5.208, 3.004, 15.265], [5.858, 5.938, 19.576], [2.021, 7.436, 12.676], [3.859, 0.593, 16.901], [2.38, 4.128, 15.582], [2.919, 7.575, 11.494], [9.013, -0.112, 16.812], [8.716, 4.822, 13.988], [1.97, 5.674, 15.696], [7.195, 3.651, 15.673], [8.078, 4.849, 15.397], [2.46, 3.876, 17.12], [4.096, 6.137, 17.813], [3.115, -0.157, 15.794], [1.535, 6.011, 12.962]]}, "run_times": ["melt and quench of 2 cells with the learned potential PET-MAD, 64 runs (168 atoms): 2,181 to 4,657 s each on 4 vCPUs (AMD EPYC, Intel Xeon).", "r²SCAN relaxation, 128 runs (168 atoms): 106 to 568 s each on 16 vCPUs (AMD EPYC, Intel Xeon).", "HSE06 single point, 4 runs (168 atoms): 390 to 736 s each on 16 vCPUs (AMD EPYC, Intel Xeon)."]}